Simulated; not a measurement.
{"formula": "KCoMoS3", "space_group": "P2_1/m", "property": "relaxed structure and formation energy", "method": {"name": "r²SCAN", "program": "dft", "known_error": "On compounds other than oxides and halides in our tests, it missed measured formation enthalpies by 0.06 eV per atom and volumes by 1.6% on average. Its competing phases and elements may have used any of our builds. Put on one zero, their energies agreed within 0.13 meV per atom in nine of ten, but about one magnetic run in fifty ended in another state."}, "notes": ["A learned potential took the relaxation's first steps, and DFT finished it. No distortion of lower symmetry was looked for, except any that an order of spins or orbitals brings, so the crystal may be unstable against one.", "The hull is built from a list of measured and predicted phases of these elements, in the same method. Most of those were relaxed by a learned potential and then loosely by DFT, which in a few left the potential's cell as it was.", "In our tests the cohesive energies of 22 transition metals missed by 0.4 eV per atom on average, and a compound carries its elements' errors in proportion.", "A label such as S1 counts that element's sites, in the structure's order.", "Our list of phases has no other structure of this formula, so none was compared.", "Its gap is called direct or indirect in the zone of the magnetic cell, which is twice as large as the crystal's primitive cell and folds its bands.", "r²SCAN's large moments can open a gap in a chalcogenide or pnictide of Fe, Co or Ni that is really a metal, as FeSe is, though a real gap may also be over twice as wide.", "r²SCAN can choose the wrong magnetic order, or give one to a crystal that really has none.", "r²SCAN puts the magnetic metals Cr, Fe and Co too low in energy beside many of their compounds, so this crystal's energy above the hull may be too high."], "values": {"formation_energy_eV_per_atom": -0.899, "energy_above_hull_meV_per_atom": 41, "cohesive_energy_eV_per_atom": 4.24, "band_gap_eV": 0.36, "gap_is_direct": true, "least_direct_gap_eV": 0.36, "density_g_per_cm3": 3.88, "volume_Å3_per_atom": 20.71, "magnetic_order": "antiferromagnetic", "kind_of_order_is_decided_in_this_method": true, "net_moment_μB_per_formula_unit": 0.0, "dimensions_of_bonding": 3, "is_polar": false, "nearest_neighbours_Å": {"Co–S": 2.2, "Mo–S": 2.4, "K–S": 3.14}, "neighbours": {"K": "7 S at 3.14 to 3.29 Å", "Co": "4 S (1 at 2.20, 1 at 2.29 and 2 at 2.32 Å), 2 Co at 2.56 Å and 2 Mo at 2.83 Å [CoS₄ tetrahedron, angles 103 to 112°]", "Mo": "6 S at 2.40 to 2.54 Å and 2 Co at 2.83 Å [MoS₆ octahedron, angles 81 to 100°]", "S1": "1 Co at 2.20 Å, 2 Mo at 2.48 Å and 3 K (2 at 3.22 and 1 at 3.29 Å)", "S2": "3 Mo (2 at 2.50 and 1 at 2.54 Å) and 2 K at 3.14 Å", "S3": "3 Co (1 at 2.29 and 2 at 2.32 Å), 1 Mo at 2.40 Å and 2 K at 3.26 Å"}, "shortest_distances_of_other_pairs_Å": {"K–K": 3.62, "Mo–Mo": 3.62, "K–Co": 3.79}, "lowest_mixture_of_other_formulas": [{"formula": "KMo2S4", "space_group": "P1", "share_of_atoms": 0.583, "formation_energy_eV_per_atom": -1.074, "structure_is_by_analogy": true}, {"formula": "K2Co3S4", "space_group": "P2/c", "share_of_atoms": 0.375, "formation_energy_eV_per_atom": -0.837, "structure_is_by_analogy": true}, {"formula": "Co", "share_of_atoms": 0.042}], "energy_above_that_mixture_meV_per_atom": 41}, "structure": {"cell": {"a": 8.272, "b": 3.624, "c": 9.063, "beta": 113.83}, "sites": [["K", "2e", 0.2333, 0.25, 0.2521], ["Co", "2e", 0.0796, 0.25, 0.6042], ["Mo", "2e", 0.6903, 0.25, 0.1668], ["S", "2e", 0.1179, 0.25, 0.8593], ["S", "2e", 0.5289, 0.25, 0.861], ["S", "2e", 0.7804, 0.25, 0.4535]], "relaxed_in": "r²SCAN", "before_relaxation": {"source": "a calculated one from the Alexandria database", "space_group": "P2_1/m", "cell": {"a": 8.38, "b": 3.481, "c": 9.126, "beta": 115.4}, "sites": [["K", "2e", 0.2421, 0.25, 0.2568], ["Co", "2e", 0.0894, 0.25, 0.6102], ["Mo", "2e", 0.7067, 0.25, 0.1725], ["S", "2e", 0.1099, 0.25, 0.8599], ["S", "2e", 0.5271, 0.25, 0.8649], ["S", "2e", 0.7932, 0.25, 0.4559]]}}, "notes_on_the_results": {"notes": ["Through its 4 S, Co shares edges with 2 Co and 2 Mo, and corners with 2 Co (Co–S–Co 103°) and 1 Mo. Through its 6 S, Mo shares edges with 2 Co and 4 Mo, and a corner with 1 Co. That count leaves out K.", "The formation energy is relative to bcc K, ferromagnetic fcc Co (lower in r²SCAN than its usual form), bcc Mo and orthorhombic S₈."]}, "run_times": {"relaxation_and_ground_state": ["The learned potential PET-OMat, first guess at the structure, which DFT may not use (12 atoms): 6 s on 4 vCPUs (Intel Xeon).", "r²SCAN single point, 7 runs (12 atoms): from 16 s (140 k-points, light settings) to 28 s (40 k-points, spin-polarised) on 4 vCPUs (Intel Xeon), summing to 2.3 min.", "r²SCAN single point, 38 runs: from 5 s (12 atoms, 140 k-points, spin-polarised, light settings) to 2.2 min (48 atoms, 48 k-points, spin-polarised, light settings) on 16 vCPUs, summing to 15 min.", "r²SCAN relaxation, 17 runs: from 7 s (12 atoms, 168 k-points, 3 steps) to 2.2 min (24 atoms, 90 k-points, spin-polarised, 10 steps) on 16 vCPUs, summing to 7.8 min.", "r²SCAN single point (12 atoms, 40 k-points, spin-polarised): 54 s on 4 vCPUs (Intel Xeon).", "r²SCAN single point with band energies, 2 runs (24 atoms, 96 k-points, spin-polarised): 43 s (bands at 5 k-points) and 56 s (bands at 94 k-points) on 16 vCPUs (Intel Xeon).", "Together these used 6.8 vCPU-hours."]}}